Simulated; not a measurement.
{"material": "CuAu(101) on SiC(10−10) (4H structure)", "family": "metal films on covalent crystals", "design": {"metal": "CuAu(101)", "substrate": "4H-SiC(10-10)"}, "interface": "CuAu(101) on SiC(10−10) (4H structure)", "metal_structure": "L1₀", "model": "A clean film on a clean face, at 0 K. It is strained to a common cell with at least six of its atoms to a layer, and never to a smaller one or a multiple of that, even where the two lattices match, so it usually meets the face at many different sites. The work of adhesion is the work to part them, or twice the metal's surface energy if that is less. The contact angle follows from it by the Young–Dupré equation.", "method": "r²SCAN+rVV10 with PAW at 450 eV, in the DFT code. The learned potential PET-MAD searched for the face's reconstruction and the film's placing, and DFT relaxed the lowest that it found, with the ceramic's lower half held and the film's outer layers rigid. There is no dipole correction. Each material's crystal and surface energy, and an insulator's band edges, were calculated once beforehand, and aren't among this design's timed runs.", "check_against_measurements": {"summary": "This method failed its check. The work of adhesion was compared with published wetting, mostly read at second hand. Nearly all is of liquid drops, whose works were divided by 0.78, the median ratio of the liquids' measured tensions to the calculated surface energies. On 27 pairs, changes were 0.65 J/m² off, where 0.45 was allowed and predicting none gives 0.61, and the values were 0.7 J/m² too high on average, perhaps because the measured faces were oxidised. Changes of metal on one crystal were 0.44 off, against 0.70, and changes of crystal 0.92, against 0.36. The angle was not scored, and the height and the barrier are unchecked. Only six of the listed crystals were compared, and no film of Sb, Bi or a compound.", "properties": {}}, "warnings": ["The film is perfectly ordered, and none of its elements is let gather at a face. Its contact angle is only formal."], "work_of_adhesion_J_per_m2": 2.41, "work_to_part_J_per_m2": 2.41, "work_to_part_before_sides_relax_J_per_m2": 3.29, "work_to_part_by_PET_MAD_J_per_m2": 2.04, "given_back_as_sides_relax_J_per_m2": {"film": 0.42, "ceramic": 0.46}, "contact_angle_degrees": 44, "metal_surface_energy_J_per_m2": 1.41, "ceramic_surface_energy_mean_of_both_faces_J_per_m2": 3.38, "first_layer_above_highest_ceramic_atom_angstrom": 1.72, "first_layer_to_nearest_ceramic_atom": {"Au–Si": {"least_angstrom": 2.42, "mean_angstrom": 2.83, "film_atoms": 10, "film_atoms_near_the_least": 4, "near_means_within_angstrom": 0.35}, "Au–C": {"least_angstrom": 2.21, "mean_angstrom": 2.87, "film_atoms": 10, "film_atoms_near_the_least": 4, "near_means_within_angstrom": 0.35}, "Cu–Si": {"least_angstrom": 2.29, "mean_angstrom": 2.59, "film_atoms": 10, "film_atoms_near_the_least": 6, "near_means_within_angstrom": 0.35}, "Cu–C": {"least_angstrom": 1.99, "mean_angstrom": 2.59, "film_atoms": 10, "film_atoms_near_the_least": 5, "near_means_within_angstrom": 0.35}}, "in_the_top_angstrom_of_a_cell_of_the_bare_face": "3 C and 3 Si", "area_angstrom2": 123.8, "film_principal_strains": [0.0005, -0.0413], "angle_as_laid_between_film_shortest_in_plane_bond_and_face_shortest_repeat_degrees": 10.9, "k_mesh": [3, 2, 1], "electron_barrier_with_HSE06_edges_eV": 1.81, "ceramic_HSE06_gap_on_its_mesh_eV": 3.14, "barrier_range_over_the_middle_atoms_eV": 0.78, "barrier_definition": "The bulk's HSE06 conduction edge, lined up on the electrostatic potential at the slab's middle atoms, less the slab's r²SCAN+rVV10 Fermi level. The range is the span of those atoms' line-ups. That span is between single sites of a thin, relaxed slab, and isn't the mean's error. In 173 test designs the innermost atoms alone moved the mean by at most about 0.25 eV.", "bulk_HSE06_and_r2SCAN_edges_seconds_on_16_CPUs": 20, "crystals": ["SiC is indexed in P63mc, with a = 3.075 Å, c = 10.067 Å, as DFT relaxed it. It started from the Materials Project's entry mp-11714, which PET-MAD relaxed first.", "CuAu is indexed in P4/mmm, with a = 2.845 Å, c = 3.533 Å, as DFT relaxed it. It started from the Crystallography Open Database's entry 9004223, which PET-MAD relaxed first."], "structure_relaxed_by_PET_MAD": {"cell_angstrom": [[3.075, 10.067, 0.0], [-12.299, 0.0, 0.0], [0.0, 0.0, 29.319]], "elements": ["Si", "Si", "Si", "Si", "C", "C", "C", "C", "Si", "Si", "Si", "Si", "Si", "Si", "Si", "Si", "C", "C", "C", "C", "C", "C", "C", "C", "Si", "Si", "Si", "Si", "C", "C", "C", "C", "Si", "Si", "Si", "Si", "C", "C", "C", "C", "Si", "Si", "Si", "Si", "Si", "Si", "Si", "Si", "C", "C", "C", "C", "C", "C", "C", "C", "Si", "Si", "Si", "Si", "C", "C", "C", "C", "Si", "Si", "Si", "Si", "C", "C", "C", "C", "Si", "Si", "Si", "Si", "Si", "Si", "Si", "Si", "C", "C", "C", "C", "C", "C", "C", "C", "Si", "Si", "Si", "Si", "C", "C", "C", "C", "Si", "Si", "Si", "Si", "C", "C", "C", "C", "Si", "Si", "Si", "Si", "Si", "Si", "Si", "Si", "C", "C", "C", "C", "C", "C", "C", "C", "Si", "Si", "Si", "Si", "C", "C", "C", "C", "Cu", "Cu", "Cu", "Cu", "Cu", "Cu", "Cu", "Cu", "Cu", "Cu", "Au", "Au", "Au", "Au", "Au", "Au", "Au", "Au", "Au", "Au", "Cu", "Cu", "Cu", "Cu", "Cu", "Cu", "Cu", "Cu", "Cu", "Cu", "Au", "Au", "Au", "Au", "Au", "Au", "Au", "Au", "Au", "Au", "Cu", "Cu", "Cu", "Cu", "Cu", "Cu", "Cu", "Cu", "Cu", "Cu", "Au", "Au", "Au", "Au", "Au", "Au", "Au", "Au", "Au", "Au", "Cu", "Cu", "Cu", "Cu", "Cu", "Cu", "Cu", "Cu", "Cu", "Cu", "Au", "Au", "Au", "Au", "Au", "Au", "Au", "Au", "Au", "Au"], "positions_angstrom": [[-7.687, 7.661, 5.551], [-4.612, 7.661, 5.551], [-1.537, 7.661, 5.551], [1.537, 7.661, 5.551], [-7.687, 9.376, 5.5], [-4.612, 9.376, 5.5], [-1.537, 9.376, 5.5], [1.537, 9.376, 5.5], [-9.224, 0.084, 6.136], [-6.15, 0.084, 6.136], [-3.075, 0.084, 6.136], [-0.0, 0.084, 6.136], [-9.224, 4.964, 6.415], [-6.149, 4.964, 6.415], [-3.074, 4.964, 6.415], [0.0, 4.964, 6.415], [-9.224, 1.916, 6.32], [-6.149, 1.916, 6.32], [-3.074, 1.916, 6.32], [0.0, 1.916, 6.32], [-9.224, 6.797, 6.117], [-6.149, 6.797, 6.117], [-3.075, 6.797, 6.117], [0.0, 6.797, 6.117], [-7.686, 2.467, 7.105], [-4.612, 2.467, 7.105], [-1.537, 2.467, 7.105], [-10.761, 2.467, 7.105], [-7.687, 4.372, 7.177], [-4.612, 4.372, 7.177], [-1.537, 4.372, 7.177], [-10.761, 4.372, 7.177], [-9.224, 7.592, 8.034], [-6.149, 7.592, 8.034], [-3.075, 7.592, 8.034], [-0.0, 7.592, 8.034], [-9.224, 9.459, 8.021], [-6.149, 9.459, 8.021], [-3.075, 9.459, 8.021], [0.0, 9.459, 8.021], [-7.687, 0.012, 8.9], [-4.612, 0.012, 8.9], [-1.537, 0.012, 8.9], [-10.762, 0.012, 8.9], [-7.687, 5.043, 8.969], [-4.612, 5.043, 8.969], [-1.537, 5.043, 8.969], [1.537, 5.043, 8.969], [-7.687, 1.894, 8.959], [-4.612, 1.894, 8.959], [-1.537, 1.894, 8.959], [-10.762, 1.894, 8.959], [-7.687, 6.922, 8.884], [-4.612, 6.922, 8.884], [-1.537, 6.922, 8.884], [1.537, 6.922, 8.884], [-9.224, 2.517, 9.816], [-6.149, 2.517, 9.816], [-3.075, 2.517, 9.816], [0.0, 2.517, 9.816], [-9.224, 4.41, 9.816], [-6.149, 4.41, 9.816], [-3.075, 4.41, 9.816], [-0.0, 4.41, 9.816], [-7.69, 7.572, 10.73], [-4.617, 7.572, 10.719], [-1.54, 7.573, 10.716], [1.541, 7.573, 10.729], [-7.693, 9.452, 10.717], [-4.619, 9.452, 10.706], [-1.537, 9.453, 10.701], [1.542, 9.453, 10.714], [-9.231, 0.002, 11.606], [-6.151, 0.003, 11.586], [-3.076, 0.006, 11.591], [-0.002, 0.001, 11.623], [-9.224, 5.054, 11.613], [-6.151, 5.052, 11.604], [-3.074, 5.056, 11.596], [0.005, 5.053, 11.609], [-9.229, 1.889, 11.594], [-6.151, 1.889, 11.584], [-3.068, 1.893, 11.586], [0.004, 1.892, 11.6], [-9.223, 6.94, 11.628], [-6.152, 6.936, 11.603], [-3.078, 6.938, 11.589], [-0.003, 6.935, 11.594], [-7.688, 2.531, 12.437], [-4.611, 2.54, 12.422], [-1.533, 2.546, 12.442], [-10.76, 2.537, 12.459], [-7.689, 4.412, 12.463], [-4.609, 4.42, 12.44], [-1.536, 4.43, 12.452], [-10.754, 4.422, 12.485], [-6.144, 7.534, 13.456], [-3.096, 7.544, 13.433], [-0.008, 7.547, 13.43], [-9.233, 7.548, 13.502], [-6.155, 9.433, 13.42], [-3.077, 9.439, 13.382], [-0.009, 9.44, 13.39], [-9.235, 9.446, 13.458], [-4.6, 10.06, 14.265], [-1.544, 10.068, 14.261], [1.499, 10.093, 14.289], [-7.686, 10.074, 14.333], [-7.687, 5.041, 14.266], [-4.6, 5.066, 14.239], [-1.551, 5.076, 14.254], [1.538, 5.072, 14.295], [-7.693, 1.871, 14.207], [-4.604, 1.87, 14.182], [-1.539, 1.898, 14.22], [-10.759, 1.889, 14.237], [-7.675, 6.885, 14.281], [-4.614, 6.91, 14.276], [-1.556, 6.932, 14.25], [1.511, 6.92, 14.286], [-9.214, 2.562, 15.047], [-6.138, 2.535, 14.995], [-3.088, 2.604, 14.979], [0.001, 2.566, 15.068], [-9.209, 4.409, 15.142], [-6.132, 4.347, 14.984], [-3.074, 4.413, 15.039], [-0.018, 4.405, 15.036], [-8.376, 17.582, 16.088], [-10.438, 12.699, 17.175], [-13.984, 10.009, 16.693], [-12.216, 14.989, 16.958], [-15.592, 11.945, 17.186], [-16.149, 19.323, 16.5], [-13.83, 17.03, 16.311], [-17.466, 14.02, 17.022], [-21.033, 10.904, 16.867], [-19.042, 15.809, 16.759], [-11.367, 10.081, 16.757], [-9.556, 15.37, 17.076], [-12.991, 12.346, 17.294], [-11.09, 17.568, 16.453], [-14.896, 14.599, 17.148], [-18.21, 11.469, 17.23], [-13.444, 19.501, 16.669], [-16.493, 16.814, 16.558], [-20.175, 13.308, 17.399], [-18.534, 18.454, 17.153], [-7.274, 19.359, 19.362], [-8.865, 14.421, 19.471], [-12.114, 11.217, 19.402], [-10.686, 16.371, 19.21], [-14.088, 13.364, 19.4], [-17.326, 10.213, 19.365], [-12.448, 18.32, 18.936], [-15.918, 15.419, 19.348], [-19.216, 12.283, 19.509], [-17.645, 17.306, 19.307], [-9.878, 18.82, 19.024], [-11.462, 13.815, 19.334], [-14.772, 10.736, 19.318], [-13.285, 15.865, 19.191], [-16.665, 12.815, 19.357], [-16.902, 19.824, 19.225], [-15.063, 17.863, 18.806], [-18.535, 14.841, 19.307], [-9.563, 11.751, 19.389], [-8.022, 16.872, 19.002], [-9.328, 17.504, 21.603], [-10.865, 12.471, 21.603], [-11.172, 19.518, 21.603], [-12.71, 14.484, 21.603], [-16.092, 11.464, 21.603], [-16.4, 18.511, 21.603], [-14.555, 16.498, 21.603], [-17.937, 13.478, 21.603], [-21.319, 10.458, 21.603], [-19.782, 15.491, 21.603], [-11.634, 9.954, 21.603], [-10.096, 14.988, 21.603], [-13.479, 11.968, 21.603], [-11.941, 17.001, 21.603], [-15.324, 13.981, 21.603], [-18.706, 10.961, 21.603], [-13.786, 19.014, 21.603], [-17.168, 15.994, 21.603], [-20.55, 12.974, 21.603], [-19.013, 18.008, 21.603], [-7.997, 18.692, 23.819], [-9.534, 13.659, 23.819], [-12.917, 10.639, 23.819], [-11.379, 15.672, 23.819], [-14.761, 12.653, 23.819], [-15.069, 19.699, 23.819], [-13.224, 17.686, 23.819], [-16.606, 14.666, 23.819], [-19.988, 11.646, 23.819], [-18.451, 16.679, 23.819], [-10.611, 18.189, 23.819], [-12.148, 13.156, 23.819], [-15.53, 10.136, 23.819], [-13.993, 15.169, 23.819], [-17.375, 12.149, 23.819], [-17.682, 19.196, 23.819], [-15.838, 17.183, 23.819], [-19.22, 14.163, 23.819], [-10.303, 11.143, 23.819], [-8.766, 16.176, 23.819]]}, "structure_relaxed_by_DFT": {"cell_angstrom": [[3.075, 10.067, 0.0], [-12.299, 0.0, 0.0], [0.0, 0.0, 29.319]], "elements": ["Si", "Si", "Si", "Si", "C", "C", "C", "C", "Si", "Si", "Si", "Si", "Si", "Si", "Si", "Si", "C", "C", "C", "C", "C", "C", "C", "C", "Si", "Si", "Si", "Si", "C", "C", "C", "C", "Si", "Si", "Si", "Si", "C", "C", "C", "C", "Si", "Si", "Si", "Si", "Si", "Si", "Si", "Si", "C", "C", "C", "C", "C", "C", "C", "C", "Si", "Si", "Si", "Si", "C", "C", "C", "C", "Si", "Si", "Si", "Si", "C", "C", "C", "C", "Si", "Si", "Si", "Si", "Si", "Si", "Si", "Si", "C", "C", "C", "C", "C", "C", "C", "C", "Si", "Si", "Si", "Si", "C", "C", "C", "C", "Si", "Si", "Si", "Si", "C", "C", "C", "C", "Si", "Si", "Si", "Si", "Si", "Si", "Si", "Si", "C", "C", "C", "C", "C", "C", "C", "C", "Si", "Si", "Si", "Si", "C", "C", "C", "C", "Cu", "Cu", "Cu", "Cu", "Cu", "Cu", "Cu", "Cu", "Cu", "Cu", "Au", "Au", "Au", "Au", "Au", "Au", "Au", "Au", "Au", "Au", "Cu", "Cu", "Cu", "Cu", "Cu", "Cu", "Cu", "Cu", "Cu", "Cu", "Au", "Au", "Au", "Au", "Au", "Au", "Au", "Au", "Au", "Au", "Cu", "Cu", "Cu", "Cu", "Cu", "Cu", "Cu", "Cu", "Cu", "Cu", "Au", "Au", "Au", "Au", "Au", "Au", "Au", "Au", "Au", "Au", "Cu", "Cu", "Cu", "Cu", "Cu", "Cu", "Cu", "Cu", "Cu", "Cu", "Au", "Au", "Au", "Au", "Au", "Au", "Au", "Au", "Au", "Au"], "positions_angstrom": [[-7.687, 7.661, 5.551], [-4.612, 7.661, 5.551], [-1.537, 7.661, 5.551], [1.537, 7.661, 5.551], [-7.687, 9.376, 5.5], [-4.612, 9.376, 5.5], [-1.537, 9.376, 5.5], [1.537, 9.376, 5.5], [-9.224, 0.084, 6.136], [-6.15, 0.084, 6.136], [-3.075, 0.084, 6.136], [-0.0, 0.084, 6.136], [-9.224, 4.964, 6.415], [-6.149, 4.964, 6.415], [-3.074, 4.964, 6.415], [0.0, 4.964, 6.415], [-9.224, 1.916, 6.32], [-6.149, 1.916, 6.32], [-3.074, 1.916, 6.32], [0.0, 1.916, 6.32], [-9.224, 6.797, 6.117], [-6.149, 6.797, 6.117], [-3.075, 6.797, 6.117], [0.0, 6.797, 6.117], [-7.686, 2.467, 7.105], [-4.612, 2.467, 7.105], [-1.537, 2.467, 7.105], [-10.761, 2.467, 7.105], [-7.687, 4.372, 7.177], [-4.612, 4.372, 7.177], [-1.537, 4.372, 7.177], [-10.761, 4.372, 7.177], [-9.224, 7.592, 8.034], [-6.149, 7.592, 8.034], [-3.075, 7.592, 8.034], [0.0, 7.592, 8.034], [-9.224, 9.459, 8.021], [-6.149, 9.459, 8.021], [-3.075, 9.459, 8.021], [0.0, 9.459, 8.021], [-7.687, 0.012, 8.9], [-4.612, 0.012, 8.9], [-1.537, 0.012, 8.9], [-10.762, 0.012, 8.9], [-7.687, 5.043, 8.969], [-4.612, 5.043, 8.969], [-1.537, 5.043, 8.969], [1.537, 5.043, 8.969], [-7.687, 1.894, 8.959], [-4.612, 1.894, 8.959], [-1.537, 1.894, 8.959], [-10.762, 1.894, 8.959], [-7.687, 6.922, 8.884], [-4.612, 6.922, 8.884], [-1.537, 6.922, 8.884], [1.537, 6.922, 8.884], [-9.224, 2.517, 9.816], [-6.149, 2.517, 9.816], [-3.075, 2.517, 9.816], [0.0, 2.517, 9.816], [-9.224, 4.41, 9.816], [-6.149, 4.41, 9.816], [-3.075, 4.41, 9.816], [0.0, 4.41, 9.816], [-7.69, 7.57, 10.724], [-4.618, 7.57, 10.712], [-1.54, 7.57, 10.707], [1.542, 7.571, 10.721], [-7.694, 9.45, 10.718], [-4.619, 9.45, 10.704], [-1.537, 9.45, 10.699], [1.541, 9.45, 10.712], [-9.23, 0.001, 11.602], [-6.151, 0.002, 11.581], [-3.076, 0.004, 11.588], [-0.003, 0.002, 11.621], [-9.224, 5.052, 11.604], [-6.151, 5.051, 11.596], [-3.074, 5.055, 11.589], [0.006, 5.051, 11.6], [-9.228, 1.886, 11.591], [-6.15, 1.887, 11.581], [-3.068, 1.89, 11.585], [0.002, 1.891, 11.598], [-9.223, 6.936, 11.619], [-6.152, 6.934, 11.597], [-3.078, 6.935, 11.582], [-0.004, 6.932, 11.583], [-7.687, 2.528, 12.433], [-4.61, 2.532, 12.421], [-1.534, 2.545, 12.438], [-10.761, 2.533, 12.452], [-7.689, 4.408, 12.452], [-4.61, 4.414, 12.433], [-1.536, 4.428, 12.445], [-10.755, 4.417, 12.474], [-6.145, 7.54, 13.444], [-3.095, 7.55, 13.417], [-0.006, 7.547, 13.41], [-9.232, 7.551, 13.484], [-6.153, 9.435, 13.411], [-3.076, 9.439, 13.37], [-0.006, 9.437, 13.383], [-9.236, 9.446, 13.449], [-4.6, 10.064, 14.252], [-1.544, 10.059, 14.255], [1.502, 10.088, 14.285], [-7.688, 10.072, 14.328], [-7.686, 5.041, 14.246], [-4.597, 5.066, 14.225], [-1.548, 5.074, 14.241], [1.543, 5.063, 14.277], [-7.69, 1.87, 14.198], [-4.599, 1.864, 14.182], [-1.538, 1.893, 14.214], [-10.757, 1.887, 14.227], [-7.675, 6.884, 14.267], [-4.612, 6.908, 14.258], [-1.554, 6.929, 14.24], [1.514, 6.912, 14.266], [-9.214, 2.549, 15.046], [-6.132, 2.532, 14.991], [-3.082, 2.589, 14.989], [0.005, 2.56, 15.059], [-9.204, 4.398, 15.117], [-6.129, 4.349, 14.962], [-3.073, 4.402, 15.007], [-0.016, 4.4, 15.019], [-8.378, 17.633, 16.05], [-10.434, 12.701, 17.141], [-13.948, 10.001, 16.665], [-12.2, 14.973, 16.93], [-15.612, 11.903, 17.155], [-16.14, 19.268, 16.434], [-13.856, 17.004, 16.305], [-17.514, 13.999, 17.008], [-20.995, 10.887, 16.84], [-19.082, 15.817, 16.714], [-11.333, 10.111, 16.723], [-9.526, 15.389, 17.036], [-12.992, 12.351, 17.285], [-11.106, 17.563, 16.409], [-14.926, 14.534, 17.125], [-18.242, 11.44, 17.196], [-13.432, 19.497, 16.593], [-16.538, 16.737, 16.553], [-20.174, 13.311, 17.386], [-18.522, 18.454, 17.151], [-7.238, 19.397, 19.351], [-8.816, 14.49, 19.449], [-12.061, 11.253, 19.377], [-10.658, 16.407, 19.174], [-14.051, 13.405, 19.385], [-17.28, 10.234, 19.336], [-12.401, 18.337, 18.834], [-15.877, 15.468, 19.319], [-19.168, 12.316, 19.482], [-17.587, 17.346, 19.304], [-9.844, 18.854, 18.981], [-11.421, 13.852, 19.283], [-14.736, 10.762, 19.285], [-13.265, 15.895, 19.139], [-16.638, 12.841, 19.304], [-16.867, 19.846, 19.189], [-15.016, 17.908, 18.67], [-18.503, 14.883, 19.254], [-9.514, 11.792, 19.338], [-7.986, 16.915, 18.947], [-9.339, 17.49, 21.548], [-10.877, 12.457, 21.548], [-11.184, 19.504, 21.548], [-12.721, 14.47, 21.548], [-16.104, 11.45, 21.548], [-16.411, 18.497, 21.548], [-14.566, 16.484, 21.548], [-17.948, 13.464, 21.548], [-21.331, 10.444, 21.548], [-19.793, 15.477, 21.548], [-11.645, 9.94, 21.548], [-10.108, 14.974, 21.548], [-13.49, 11.954, 21.548], [-11.953, 16.987, 21.548], [-15.335, 13.967, 21.548], [-18.717, 10.947, 21.548], [-13.798, 19.0, 21.548], [-17.18, 15.98, 21.548], [-20.562, 12.96, 21.548], [-19.025, 17.994, 21.548], [-8.008, 18.678, 23.764], [-9.546, 13.645, 23.764], [-12.928, 10.625, 23.764], [-11.391, 15.658, 23.764], [-14.773, 12.638, 23.764], [-15.08, 19.685, 23.764], [-13.236, 17.672, 23.764], [-16.618, 14.652, 23.764], [-20.0, 11.632, 23.764], [-18.463, 16.665, 23.764], [-10.622, 18.175, 23.764], [-12.159, 13.142, 23.764], [-15.542, 10.122, 23.764], [-14.004, 15.155, 23.764], [-17.386, 12.135, 23.764], [-17.694, 19.182, 23.764], [-15.849, 17.168, 23.764], [-19.231, 14.148, 23.764], [-10.315, 11.128, 23.764], [-8.777, 16.162, 23.764]]}, "run_times": ["search of a film's placings with PET-MAD (208 atoms): 191 s on 16 vCPUs (AMD EPYC).", "r²SCAN+rVV10 relaxation of a slab, 5 runs (80 to 208 atoms): 99 to 1,828 s each on 16 vCPUs (AMD EPYC, Intel Xeon).", "r²SCAN+rVV10 levels of a slab (208 atoms): 269 s on 16 vCPUs (Intel Xeon)."]}